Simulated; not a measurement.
{"formula": "MgMoN2", "space_group": "P6_3/mmc", "property": "point defect", "of": {"defect": "Re on Mo's site"}, "method": {"name": "r²SCAN supercell at one k-point, searched from several starting structures in PBEsol, relaxed in VASP, given its energies by single points in our DFT code, corrected for its size, and set against HSE06's band edges", "program": "VASP 6.6.1 for the supercells' structures, with our DFT code for their energies, our DFT code for the band edges and the permittivity, and pydefect 0.10.1 for the correction", "known_error": "Twenty donors' levels were 0.15 eV from measured ones on average, but the seven deeper than 0.1 eV were 0.4 off and the worst 1.4; formation energies were 0.5 eV off for Schottky and Frenkel pairs, nearly all in halides, and a like calculation of neutral oxygen vacancies was 0.8 eV off. All those tests but the oxygen vacancies' had VASP's energies for the supercells, and not our DFT code's. The cells weren't relaxed again in our DFT code, which would usually change the energies only slightly."}, "notes": ["Charges from +3 to −1 were calculated, in a supercell of 96 atoms whose images lie 10.1 Å apart. There, at one mean-value k-point, away from Γ, VASP relaxed 13 defect structures with PBEsol, and then, with r²SCAN, the best at each charge that the defect held. A relaxation stops, often at its first step in the second functional, once it is predicted to gain under 4 meV more in the first or 8 meV in the second, and that gain is counted. One that runs out of steps may have up to 50 meV left. The size correction (after Kumagai and Oba) uses a static permittivity of 11.0 to 17.3 by axis.", "Where Re has a partly filled d or f shell, its levels are less sure, since r²SCAN misplaces such a shell."], "caution": "Some of these results are doubtful; see the notes after them.", "structure": {"cell": {"a": 2.909, "c": 10.527}, "sites": [["Mg", "2a", 0, 0, 0], ["Mo", "2c", "1/3", "2/3", 0.25], ["N", "4f", "1/3", "2/3", 0.6275]], "relaxed_in": "r²SCAN", "starting_structure": "a measured one from the Crystallography Open Database"}, "values": {"host_band_gap_eV": 1.24, "stable_charges": [1, 0], "transition_levels": [{"charges": "+1/0", "above_valence_band_eV": 1.19, "below_conduction_band_eV": 0.05, "kind": "probably a shallow donor"}], "formation_energy_with_fermi_level_at_valence_band_top_eV": {"+1": -0.07, "0": 1.12}, "formation_energy_with_fermi_level_in_mid_gap_eV": 0.55, "growth_for_these_energies": {"favours_the_defect": "most", "chemical_potentials_from_elements_at_0_K_eV": {"Re": 0.0, "Mo": -1.36}, "in_equilibrium_with": ["N₂ gas at 1000 K and 1 bar", "elemental Re", "solid Mg₃MoN₄ from the Materials Project"]}, "unpaired_electrons": {"+1": 0, "0": 1}}, "ground_state": {"method": "r²SCAN", "program": "our DFT code", "energy_above_hull_meV_per_atom": 0, "magnetic_order": "none"}, "notes_on_the_results": {"notes": ["Aligned by the mean electrostatic potential, HSE06's valence-band top lies 0.35 eV below r²SCAN's, and its conduction-band bottom 0.05 eV above r²SCAN's, whose gap is 0.84 eV with the supercell's settings. Unless it is said below, a deep level stays put while those edges move, so its depth changes by that edge's shift.", "The formation energies and levels are from single points in our DFT code with r²SCAN, at the same k-point, on the structures that VASP relaxed: the perfect cell's and the defect's at charges of +1, 0 and −1. The elements' energies are our DFT code's too, as the chemical potentials are. The structures, the spins and the orbitals that decide which states count are VASP's. So are r²SCAN's own gap and band edges above.", "At a charge of 0 the electron has a wide orbital made of the band's own states, so that electron's energy is counted from the conduction-band bottom, and moves with it from r²SCAN to HSE06.", "At a charge of +1, it has 6 N at 2.10 Å, where Mo had 6 N at 2.12 Å. At a charge of 0, with one unpaired electron and 42% of the atoms' spin on one Re and one Mo, it has 6 N at 2.11 Å, where Mo had 6 N at 2.12 Å.", "With the Fermi level at the valence-band top, the formation energy is 2.78 eV at a charge of −1. By these runs that charge is never stable, and in a larger cell the defect may not keep it.", "N₂ is taken as no richer than at 1000 K and 1 bar, and all else is at 0 K. With the Fermi level less than 0.07 eV above the valence-band top its energy is below zero, so it would form until it had pushed the Fermi level back.", "The level (+1/0) is probably shallow, since nearly all of its depth is the correction for the cell's size. Only the nearest neighbours are listed, so longer bonds may be left out.", "The remaining notes are on the crystal's structure and ground state.", "At its size, the gap in r²SCAN is typically 20 to 40% too narrow, by our tests, and can be under half the real one."]}, "run_times": {"this_property": ["Our DFT code, r²SCAN single point, 5 runs: from 4 s (8 atoms, 192 k-points) to 2.3 min (96 atoms, 1 k-point, spin-polarised) on 4 vCPUs, summing to 7.2 min.", "Our DFT code, HSE06 single point with band energies (8 atoms, 243 k-points, bands at 1 k-point): 13 s on 16 vCPUs (AMD EPYC).", "Our DFT code, HSE06 single point (8 atoms, 243 k-points): 11 s on 16 vCPUs (AMD EPYC).", "Our DFT code, r²SCAN single point with band energies (8 atoms, 300 k-points, bands at 4 k-points): 5 s on 4 vCPUs (AMD EPYC).", "Our DFT code, r²SCAN DFPT Γ-point phonons, permittivity and Born charges with their ground state (8 atoms, 243 k-points, 243-point k-mesh for the density and further k-points of its own for the field's response): 12 s on 16 vCPUs (AMD EPYC).", "pydefect, finite-size charge corrections, 16 runs: 2 to 3 s each on 4 vCPUs, summing to 38 s.", "Its runs, timed or not, include those on the perfect crystal, and any on an element, but not those behind its hull of competing phases."]}}